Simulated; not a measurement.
{"material": "amorphous SiO₂/largely crystalline HfO₂ with an oxide layer of 75% Tm and 25% C", "family": "dipole layers between amorphous silica and largely crystalline hafnia", "design": {"dopant": "Tm", "codopant": "C", "share": 25}, "added_cations_1e14_per_cm2": {"C": 1.81, "Tm": 5.44}, "method": "Learned potentials made this structure. NEP89 quenched the two films, and PET-MAD relaxed them, and then, with every mass set to 25 u, melted the middle of the stack at 5000 K, held it at 3200 K for 4.5 ps, cooled it to 1400 K in 9 ps and then to 100 K, and relaxed it. r²SCAN in our DFT code at 500 eV (PAW, Γ point, dipole correction) then relaxed it for up to 12 steps, towards 0.12 eV/Å. Atoms tagged 0 stayed where the potentials put them, and those tagged 2 moved as one body. The undoped stacks' and crystalline oxides' values were calculated beforehand in our DFT code, with the same PAW files. A threshold shift is the vacuum step of a blank, which is the same stack with a layer of HfO₂, less this stack's. The learned potential is poor for open 4f shells, so it melted Lu in place of Tm, and only the DFT relaxation tells the two apart. There Tm is trivalent, with its 4f electrons held in the core, so their levels are left out of the gap. In trials with C alone, no chain of bonds joined the silica to the hafnia in 12 of 16 cells. The shift of such a cell is that of two separate faces with the oxide between them, and not of a bonded gate stack. About half of the carbon was free CO₂.", "check_against_measurements": "This method missed its check: for six elements, differences between mean shifts were 0.32 V off, where 0.25 was allowed and predicting no change gives 0.44. That supports a large change's direction, and not its size. The other quantities are unchecked. No measured shift was compared for C. No measured shift was compared for Tm.", "limits": "There is no silicon channel, gate metal or fixed charge, and the layer was put at the interface by hand. The potentials have no explicit long-range electrostatics. PET-MAD's energies favour large dipoles more than r²SCAN's do, so it probably exaggerates differences between layers. The slab's free faces can set its gap. The melt's height is fixed by an assumed volume for each oxide, which the added thickness mostly repeats.", "note": "This is one small glass. Its step scatters from glass to glass by 0.6 to 1.2 V, depending on the layer, so only the mean of many is a prediction. A state's shares are as our DFT code divides it among the atoms, and another division would give other shares.", "caution": "Some of these results are doubtful; see the notes after them.", "zero_of_the_shifts": "The blank only adds HfO₂ to HfO₂, which should shift nothing, yet its vacuum step lies 0.26 ± 0.05 V from that of the stack with no layer, for an unknown cause. So the zero of these shifts is unsure by about that much, and those from the blank were mostly more negative than the measured ones.", "threshold_shift_of_all_cells_V": {"mean": -0.318, "standard_error": 0.092, "cells": 124, "mean_from_the_stack_with_no_layer": -0.047}, "r2SCAN": {"vacuum_step_hafnia_less_silica_eV": -0.193, "slab_gap_eV": 4.329, "highest_filled_state_shares": {"O": 0.95, "Si": 0.0, "Hf": 0.05, "Tm": 0.0, "C": 0.0}, "lowest_empty_state_shares": {"O": 0.72, "Si": 0.23, "Hf": 0.02, "Tm": 0.03, "C": 0.0}, "threshold_shift_V": -0.978, "largest_force_left_eV_per_angstrom": 0.246, "dopants": {"C": {"effective_coordination_number": 2.9, "oxygen_bond_angstrom": 1.281, "share_of_its_oxygens_on_Si": 0.0, "share_of_its_oxygens_on_Hf": 0.5}, "Tm": {"effective_coordination_number": 5.43, "oxygen_bond_angstrom": 2.22, "share_of_its_oxygens_on_Si": 0.21, "share_of_its_oxygens_on_Hf": 0.62}}, "Si_O_Si_bridges": 46, "oxygens_on_one_Si": 4, "O_O_bonds": 0}, "structure_from_the_learned_potentials": {"cell_angstrom": [10.5, 10.5, 29.0], "elements": "O O O O O Si Si O O O O O O O Si O O Si O O O Si Si Si Si O O Si O O O Si O Si O O O O O O O Si O O O Si O Si O O Si Si O O Si O Si O O Si Si O O O Si O Si O O Si O Si Hf Hf Hf Hf Hf O O O O Hf O O Hf O Hf Hf Hf O O O O Hf O Hf O O O O O O O O O O O O O O O Hf Hf O Hf O Hf O O O Hf O Hf O O O O Hf O Hf O Hf Hf Hf O O O O O O O O O Hf Tm Tm O O Tm O O O Tm O O O C O O C Tm O O O Tm", "tags": "111011110011111000011110100010110000011011011000010000010010110001100001212121212122212122111222111222212211211212212212111122111111212212212211111111111111111111111", "positions_angstrom": [[3.799, 6.682, 14.444], [2.513, 8.77, 10.563], [2.217, 4.71, 9.817], [6.349, 4.383, 5.549], [7.1, 8.978, 9.103], [4.035, 5.832, 13.083], [1.899, 4.282, 11.331], [4.861, 6.637, 11.864], [3.03, 7.819, 5.901], [0.044, 4.913, 8.279], [10.342, 0.301, 9.722], [8.244, 3.428, 12.003], [8.521, 9.953, 11.397], [6.527, 4.97, 11.069], [2.295, 9.565, 11.968], [4.617, 9.996, 6.07], [5.6, 1.878, 5.555], [1.66, 4.864, 8.336], [2.139, 3.711, 7.303], [2.654, 5.252, 12.34], [7.36, 7.554, 11.287], [6.787, 3.414, 11.178], [2.503, 9.384, 9.071], [7.954, 4.515, 5.813], [6.155, 6.508, 10.864], [3.749, 8.804, 8.25], [10.024, 2.492, 7.235], [2.183, 3.877, 5.682], [6.753, 2.82, 9.658], [4.959, 3.397, 7.628], [2.789, 8.786, 13.217], [9.666, 3.138, 11.271], [3.728, 3.622, 5.252], [8.817, 10.15, 5.949], [9.662, 0.844, 5.218], [1.021, 2.878, 5.087], [1.15, 9.013, 8.248], [8.847, 9.845, 16.318], [6.118, 6.656, 9.214], [2.187, 6.271, 7.74], [0.307, 4.216, 11.634], [3.069, 1.464, 10.493], [5.723, 0.973, 8.028], [9.508, 8.365, 9.66], [2.519, 0.53, 9.295], [6.803, 7.678, 8.1], [1.872, 5.429, 5.274], [10.202, 9.527, 8.732], [5.679, 7.827, 6.931], [3.252, 0.469, 11.8], [5.149, 3.364, 6.001], [10.038, 2.383, 5.607], [9.385, 9.998, 7.45], [8.171, 4.303, 7.428], [5.798, 0.552, 6.446], [4.338, 2.216, 9.905], [9.48, 3.697, 8.177], [8.848, 3.365, 5.067], [10.015, 1.68, 11.866], [4.233, 8.568, 6.736], [8.077, 8.711, 10.401], [9.365, 3.137, 9.686], [7.244, 10.468, 6.066], [8.555, 5.945, 5.296], [9.135, 7.288, 6.016], [2.392, 2.696, 11.369], [5.474, 2.372, 8.774], [8.223, 7.359, 7.375], [0.26, 7.228, 6.194], [1.817, 6.752, 6.229], [8.934, 8.699, 5.214], [9.998, 0.175, 11.302], [0.964, 1.37, 23.497], [5.067, 4.946, 19.776], [3.558, 3.121, 22.412], [7.735, 6.31, 18.598], [8.807, 6.62, 22.389], [0.651, 9.344, 18.069], [2.442, 4.869, 22.116], [9.209, 4.954, 18.099], [7.687, 4.871, 22.104], [4.913, 8.381, 19.763], [4.929, 3.125, 23.885], [7.371, 10.115, 23.922], [6.223, 1.369, 23.508], [3.71, 6.557, 20.213], [3.559, 6.622, 22.409], [4.982, 0.983, 16.51], [8.805, 10.12, 22.388], [2.116, 3.118, 23.933], [8.624, 6.881, 15.55], [3.842, 3.34, 19.995], [8.946, 2.189, 15.36], [6.224, 4.87, 23.505], [10.173, 3.12, 23.864], [0.968, 4.868, 23.499], [4.08, 5.239, 17.935], [1.005, 9.515, 15.332], [6.765, 1.174, 17.39], [4.968, 1.377, 21.927], [4.969, 8.371, 21.925], [7.372, 6.621, 23.92], [2.114, 6.621, 23.926], [3.778, 9.978, 20.345], [7.688, 8.37, 22.101], [10.216, 1.374, 21.907], [9.032, 6.53, 20.275], [1.491, 2.48, 16.466], [10.216, 8.374, 21.909], [5.497, 1.515, 14.599], [9.332, 1.357, 18.033], [6.225, 8.368, 23.504], [2.936, 3.015, 18.187], [7.372, 3.122, 23.922], [0.968, 8.372, 23.496], [6.724, 4.406, 18.772], [3.557, 10.124, 22.408], [4.928, 10.124, 23.88], [4.043, 9.8, 15.829], [2.113, 10.121, 23.929], [10.26, 8.476, 19.784], [9.479, 3.136, 20.22], [2.394, 10.191, 18.92], [3.381, 8.375, 18.378], [10.174, 6.622, 23.863], [4.928, 6.622, 23.885], [1.515, 1.701, 19.025], [2.764, 8.496, 15.193], [0.934, 6.855, 19.531], [2.489, 6.492, 18.291], [4.384, 2.923, 16.701], [10.382, 4.939, 19.731], [8.805, 3.121, 22.389], [10.288, 1.284, 19.839], [2.44, 1.373, 22.114], [10.216, 4.869, 21.911], [0.975, 10.068, 20.391], [2.443, 8.374, 22.116], [4.966, 4.875, 21.926], [8.875, 10.156, 20.062], [10.172, 10.126, 23.862], [7.687, 1.37, 22.11], [3.607, 0.99, 17.997], [7.954, 10.134, 18.076], [10.371, 0.858, 16.077], [7.306, 2.652, 14.182], [0.707, 9.935, 12.069], [1.781, 7.154, 16.524], [4.989, 4.942, 15.84], [2.485, 4.298, 15.67], [6.815, 3.83, 15.771], [2.225, 2.482, 14.368], [4.104, 2.336, 13.298], [4.675, 4.415, 13.644], [6.245, 9.256, 18.614], [1.576, 4.556, 18.694], [2.07, 3.136, 15.476], [6.76, 6.503, 16.757], [6.224, 6.739, 19.824], [7.389, 6.563, 15.556], [10.196, 8.159, 16.418], [5.949, 2.532, 12.196], [8.839, 8.09, 18.26], [6.693, 6.255, 14.577], [7.99, 3.1, 17.362]]}, "structure_after_r2SCAN": {"cell_angstrom": [10.5, 10.5, 29.0], "elements": "O O O O O Si Si O O O O O O O Si O O Si O O O Si Si Si Si O O Si O O O Si O Si O O O O O O O Si O O O Si O Si O O Si Si O O Si O Si O O Si Si O O O Si O Si O O Si O Si Hf Hf Hf Hf Hf O O O O Hf O O Hf O Hf Hf Hf O O O O Hf O Hf O O O O O O O O O O O O O O O Hf Hf O Hf O Hf O O O Hf O Hf O O O O Hf O Hf O Hf Hf Hf O O O O O O O O O Hf Tm Tm O O Tm O O O Tm O O O C O O C Tm O O O Tm", "tags": "111011110011111000011110100010110000011011011000010000010010110001100001212121212122212122111222111222212211211212212212111122111111212212212211111111111111111111111", "positions_angstrom": [[3.923, 6.498, 14.356], [2.51, 8.732, 10.526], [2.199, 4.694, 9.813], [6.349, 4.383, 5.549], [7.095, 8.975, 9.104], [4.036, 5.687, 12.963], [1.859, 4.224, 11.319], [4.849, 6.496, 11.753], [3.03, 7.819, 5.901], [0.044, 4.913, 8.279], [10.359, 0.286, 9.729], [8.228, 3.278, 11.969], [8.552, 9.922, 11.414], [6.674, 4.944, 11.042], [2.351, 9.505, 11.944], [4.617, 9.996, 6.07], [5.6, 1.878, 5.555], [1.66, 4.864, 8.336], [2.139, 3.711, 7.303], [2.587, 5.241, 12.303], [7.346, 7.542, 11.272], [6.76, 3.369, 11.179], [2.502, 9.385, 9.064], [7.954, 4.515, 5.813], [6.194, 6.447, 10.833], [3.749, 8.804, 8.25], [10.024, 2.492, 7.235], [2.183, 3.877, 5.682], [6.743, 2.809, 9.643], [4.959, 3.397, 7.628], [2.937, 8.628, 13.085], [9.665, 3.077, 11.25], [3.728, 3.622, 5.252], [8.817, 10.15, 5.949], [9.662, 0.844, 5.218], [1.021, 2.878, 5.087], [1.15, 9.013, 8.248], [8.882, 9.435, 15.977], [6.152, 6.62, 9.185], [2.187, 6.271, 7.74], [0.262, 4.19, 11.62], [3.068, 1.446, 10.508], [5.723, 0.973, 8.028], [9.502, 8.361, 9.649], [2.533, 0.516, 9.293], [6.803, 7.678, 8.1], [1.872, 5.429, 5.274], [10.202, 9.527, 8.732], [5.679, 7.827, 6.931], [3.269, 0.43, 11.799], [5.149, 3.364, 6.001], [10.038, 2.383, 5.607], [9.385, 9.998, 7.45], [8.171, 4.303, 7.428], [5.798, 0.552, 6.446], [4.314, 2.216, 9.893], [9.48, 3.697, 8.177], [8.848, 3.365, 5.067], [10.026, 1.627, 11.875], [4.233, 8.568, 6.736], [8.077, 8.698, 10.405], [9.374, 3.088, 9.664], [7.244, 10.468, 6.066], [8.555, 5.945, 5.296], [9.135, 7.288, 6.016], [2.296, 2.642, 11.292], [5.455, 2.367, 8.781], [8.223, 7.359, 7.375], [0.26, 7.228, 6.194], [1.817, 6.752, 6.229], [8.934, 8.699, 5.214], [10.046, 0.123, 11.311], [1.082, 0.958, 23.104], [5.171, 4.52, 19.395], [3.676, 2.708, 22.019], [7.856, 5.929, 18.246], [8.924, 6.208, 21.996], [0.737, 9.096, 17.66], [2.56, 4.456, 21.724], [9.33, 4.585, 17.722], [7.805, 4.458, 21.711], [5.004, 7.963, 19.367], [5.047, 2.712, 23.492], [7.489, 9.702, 23.529], [6.341, 0.956, 23.115], [3.814, 6.133, 19.796], [3.677, 6.209, 22.016], [5.161, 0.595, 16.208], [8.922, 9.707, 21.995], [2.233, 2.705, 23.54], [8.744, 6.506, 15.053], [3.941, 2.96, 19.568], [9.156, 1.808, 15.144], [6.341, 4.457, 23.112], [10.291, 2.707, 23.471], [1.086, 4.455, 23.106], [4.164, 4.74, 17.525], [1.029, 9.09, 14.97], [6.903, 0.84, 17.145], [5.086, 0.964, 21.534], [5.087, 7.958, 21.532], [7.49, 6.208, 23.527], [2.232, 6.208, 23.533], [3.911, 9.58, 19.936], [7.806, 7.957, 21.708], [10.333, 0.961, 21.514], [9.13, 6.117, 19.896], [1.569, 1.956, 16.157], [10.334, 7.962, 21.516], [5.774, 0.871, 14.289], [9.44, 0.932, 17.712], [6.343, 7.955, 23.111], [3.009, 2.698, 17.7], [7.489, 2.709, 23.529], [1.085, 7.959, 23.104], [6.806, 4.036, 18.312], [3.674, 9.711, 22.015], [5.045, 9.711, 23.487], [4.015, 9.524, 15.716], [2.231, 9.708, 23.536], [10.429, 8.12, 19.402], [9.581, 2.726, 19.812], [2.574, 9.892, 18.506], [3.473, 7.967, 17.98], [10.292, 6.209, 23.47], [5.046, 6.209, 23.492], [1.651, 1.35, 18.644], [2.828, 8.17, 15.027], [1.037, 6.467, 19.15], [2.576, 6.063, 17.94], [4.34, 2.448, 15.83], [10.474, 4.541, 19.371], [8.923, 2.708, 21.996], [10.445, 0.88, 19.463], [2.558, 0.96, 21.721], [10.334, 4.456, 21.518], [1.171, 9.672, 19.994], [2.561, 7.961, 21.723], [5.084, 4.462, 21.533], [9.019, 9.733, 19.712], [10.29, 9.713, 23.469], [7.805, 0.957, 21.718], [3.858, 0.795, 17.75], [8.054, 9.736, 17.746], [10.503, 0.368, 15.83], [7.526, 2.042, 13.892], [0.757, 9.881, 12.072], [1.782, 6.781, 16.243], [5.287, 4.631, 15.55], [2.282, 3.97, 15.673], [6.955, 3.341, 15.382], [2.047, 2.438, 14.027], [4.205, 2.132, 13.522], [4.62, 4.254, 13.479], [6.332, 8.839, 18.205], [1.677, 4.152, 18.404], [1.944, 2.841, 15.238], [6.946, 6.132, 16.352], [6.322, 6.335, 19.432], [7.521, 6.197, 15.124], [10.254, 7.724, 16.049], [5.907, 2.454, 12.151], [8.982, 7.687, 17.898], [6.772, 5.882, 14.181], [8.192, 2.699, 17.029]]}, "notes_on_the_results": {"known_limit": "Where our DFT code holds a lanthanide's 4f shell in the core, it uses pslibrary's PAW files with an added f projector. That projector was set by agreement with VASP, so a repeat in VASP isn't wholly independent. "}, "run_times": ["melt and quench of 2 cells with the learned potential PET-MAD, 64 runs (165 atoms): 2,733 to 6,020 s each on 4 vCPUs (AMD EPYC).", "r²SCAN relaxation in our DFT code, 126 runs (165 atoms): 150 to 1,183 s each on 16 vCPUs (AMD EPYC, Intel Xeon).", "HSE06 single point in our DFT code, 4 runs (165 atoms): 540 to 1,807 s each on 16 vCPUs (AMD EPYC, Intel Xeon)."]}